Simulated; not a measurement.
{"formula": "Rb2LiLuF6", "space_group": "Fm-3m", "property": "relaxed structure and formation energy", "method": {"name": "r²SCAN", "program": "dft", "known_error": "On oxides and halides in our tests, it missed measured formation enthalpies by 0.07 eV per atom and volumes by 1% on average. Its competing phases and elements may have used any of our builds. Put on one zero, their energies agreed within 0.13 meV per atom in nine of ten, but about one magnetic run in fifty ended in another state."}, "notes": ["A learned potential took the relaxation's first steps, and DFT finished it. No distortion of lower symmetry was looked for, except any that an order of spins or orbitals brings, so the crystal may be unstable against one.", "The hull is built from a list of measured and predicted phases of these elements, in the same method. Most of those were relaxed by a learned potential and then loosely by DFT, which in a few left the potential's cell as it was.", "The formation energy is relative to bcc Rb, bcc Li, hcp Lu (ferromagnetic in r²SCAN, unlike the real metal; the moments lower that metal by about 25 meV per Lu atom) and F₂ molecules.", "Our list of phases has no other structure of this formula, so none was compared.", "r²SCAN puts Lu's filled 4f levels above fluorine's 2p band, so a fluoride's gap can be too narrow in r²SCAN. In our tests two Lu fluorides' gaps lay 1.2 to 1.3 eV under those with Y in place of Lu, against 0.2 to 0.3 in HSE06.", "The gap of a halide in r²SCAN is typically 25 to 35% too narrow, by our tests."], "values": {"formation_energy_eV_per_atom": -3.591, "energy_above_hull_meV_per_atom": 13, "cohesive_energy_eV_per_atom": 4.86, "band_gap_eV": 7.15, "gap_is_direct": true, "least_direct_gap_eV": 7.15, "density_g_per_cm3": 5.11, "volume_Å3_per_atom": 15.17, "magnetic_order": "none", "dimensions_of_bonding": 3, "is_polar": false, "nearest_neighbours_Å": {"Li–F": 2.1, "Lu–F": 2.13, "Rb–F": 2.99}, "neighbours": {"Rb": "12 F at 2.99 Å [RbF₁₂ cuboctahedron]", "Li": "6 F at 2.10 Å [LiF₆ octahedron]", "Lu": "6 F at 2.13 Å [LuF₆ octahedron]", "F": "1 Li at 2.10 Å, 1 Lu at 2.13 Å and 4 Rb at 2.99 Å"}, "shortest_distances_of_other_pairs_Å": {"Rb–Li": 3.67, "Rb–Lu": 3.67}, "lowest_mixture_of_other_formulas": [{"formula": "Rb2LuF5", "space_group": "Pnma", "share_of_atoms": 0.8, "formation_energy_eV_per_atom": -3.712, "structure_is_by_analogy": true}, {"formula": "LiF", "space_group": "Fm-3m", "share_of_atoms": 0.2, "formation_energy_eV_per_atom": -3.171, "structure_is_from": "the Materials Project"}], "energy_above_that_mixture_meV_per_atom": 13}, "structure": {"cell": {"a": 8.466}, "sites": [["Rb", "8c", 0.25, 0.25, 0.25], ["Li", "4a", 0, 0, 0], ["Lu", "4b", 0.5, 0.5, 0.5], ["F", "24e", 0.2485, 0, 0]], "relaxed_in": "r²SCAN", "before_relaxation": {"source": "a guess, made by putting other elements into another crystal's structure, and relaxing or resizing it with learned potentials", "space_group": "Fm-3m", "cell": {"a": 8.437}, "sites": [["Rb", "8c", 0.25, 0.25, 0.25], ["Li", "4a", 0, 0, 0], ["Lu", "4b", 0.5, 0.5, 0.5], ["F", "24e", 0.2481, 0, 0]]}}, "notes_on_the_results": {"notes": ["Through its 6 F, Li shares corners with 6 Lu. Through its 6 F, Lu shares corners with 6 Li. That count leaves out Rb.", "The relaxed crystal is itself among the listed phases, one built by analogy with a form of Rb₂LiYF₆.", "No moments survive from a start with parallel spins.", "The band gap is direct, at Γ. The valence bands are as high at a point near k = (0.29, 0.29, 0), to within 0.01 eV. Here k is in the reciprocal axes of the conventional cell."]}, "run_times": {"relaxation_and_ground_state": ["The learned potential PET-MAD, first guess at the structure, which DFT may not use (10 atoms): 11 s on 4 vCPUs (AMD EPYC).", "r²SCAN single point, 2 runs (10 atoms): 9 s (7×7×7 k-mesh) and 10 s (4×4×4 k-mesh, spin-polarised) on 4 vCPUs (Intel Xeon).", "r²SCAN relaxation (10 atoms, 4×4×4 k-mesh, 5 steps): 10 s on 4 vCPUs (Intel Xeon).", "r²SCAN single point with band energies, 2 runs (10 atoms, 4×4×4 k-mesh): 8 s (bands at 9 k-points) and 11 s (bands at 33 k-points) on 4 vCPUs (Intel Xeon).", "Together these used 3.9 vCPU-minutes."]}}